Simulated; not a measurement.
{"formula": "BaTiO3", "space_group": "Pm-3m", "property": "surface energy and band edges", "of": {"face": "(2 1 1)", "termination": "half a plane of O, with BaTiO at 0.81 Å beneath it as cut"}, "method": {"name": "r²SCAN on a slab, with HSE06 for the band edges that are marked so", "program": "dft", "known_error": "In our tests on ten faces, ionisation energies were on average 0.4 eV off in HSE06 and 0.8 in r²SCAN, and up to 1.1 and 1.7 too low (MgO), and seven faces' affinities 0.3 and 0.4 eV off on average, and up to 0.9 and 1.2; the surface energy is untested."}, "notes": ["The cut leaves half of one plane on each side, and a face that ends in a whole plane can have very different values.", "The cut breaks 25.6 Ba–O (2.82 Å) and 10.2 Ti–O (2.00 Å) bonds per nm², for the two new faces together.", "The slab is bare and stoichiometric. A learned potential (PET-OMat) chose its cut and starting positions, from which r²SCAN relaxed it, with its middle held. A reconstruction may have been missed.", "The remaining notes are on the crystal's structure and ground state.", "A measured crystal that otherwise matches it is reported with a distortion to a lower symmetry, which the calculated one lacks.", "The crystal lies 9 meV per atom above another structure of this formula, a measured one (COD 9016624) in space group R3m.", "A real form can lie above another if it is made at high pressure or temperature. DFT can also misrank two forms, as r²SCAN puts rutile above anatase, and hcp Co above bcc.", "The gap in r²SCAN is typically 20 to 30% too narrow, by our tests."], "caution": "Some of these results are doubtful; see the notes after them.", "structure": {"cell": {"a": 3.994}, "sites": [["Ba", "1a", 0, 0, 0], ["Ti", "1b", 0.5, 0.5, 0.5], ["O", "3c", 0, 0.5, 0.5]], "relaxed_in": "r²SCAN", "starting_structure": "a calculated one from the Materials Project", "slab": {"atoms": 55, "thickness_A": 17.9, "surface_cell": {"a": 5.65, "b": 6.92, "gamma": 90.0}}}, "values": {"surface_energy_J_per_m2": 0.88, "ionisation_energy_eV": 6.08, "electron_affinity_eV": 3.9, "ionisation_energy_hse06_eV": 6.8, "electron_affinity_hse06_eV": 3.58, "gap_at_face_eV": 2.17, "tensile_surface_stress_averaged_over_directions_N_per_m": -0.4, "outer_atoms_move_out_from_slab_middle_A": {"O": 0.35}}, "measured": ["Measured on BaTiO3 (P4mm): electron affinity 3.82 eV."], "ground_state": {"method": "r²SCAN", "program": "dft", "energy_above_hull_meV_per_atom": 9, "magnetic_order": "none"}, "notes_on_the_results": {"notes": ["Relaxing moves O atoms by up to 1.5 Å, so the values are of a face that has rearranged, and may no longer end as it was cut.", "Relaxed in the learned potential, the crystal itself gains a little by distorting, which may have lowered this surface energy by up to 0.08 J/m²."]}, "run_times": {"this_property": ["The learned potential PET-OMat, first guess at the structure, which DFT may not use (5 atoms): 10 s on 4 vCPUs (Intel Xeon).", "The learned potential PET-OMat, screening and relaxations of candidate slabs, 3 runs (at most 128 atoms): from 41 s (1 face) to 3.1 min (7 faces) on 16 vCPUs (AMD EPYC), summing to 4.9 min.", "r²SCAN relaxation in a fixed cell, 7 runs (cell with vacuum): from 51 s (30 atoms, 36 k-points, 6 steps) to 6.5 min (60 atoms, 15 k-points, 16 steps) on 16 vCPUs (AMD EPYC), summing to 19 min.", "r²SCAN relaxation in a fixed cell (20 atoms, 25 k-points, cell with vacuum, 5 steps): 46 s on 4 vCPUs (AMD EPYC).", "r²SCAN single point, 14 runs: from 3 s (5 atoms, 252 k-points) to 2.2 min (40 atoms, 18 k-points, cell with vacuum) on 4 vCPUs (AMD EPYC), summing to 8.8 min.", "r²SCAN single point, 4 runs (cell with vacuum): from 25 s (55 atoms, 12 k-points) to 76 s (60 atoms, 12 k-points) on 16 vCPUs, summing to 3.0 min.", "r²SCAN single point with band energies, 4 runs (cell with vacuum): from 41 s (30 atoms, 64 k-points, bands at 23 k-points) to 3.0 min (60 atoms, 18 k-points, bands at 26 k-points) on 16 vCPUs (AMD EPYC), summing to 7.6 min.", "r²SCAN single point with band energies, 2 runs (5 atoms, bands at 1 k-point): 1 s (108 k-points) and 2 s (128 k-points) on 4 vCPUs (AMD EPYC).", "HSE06 single point, 5 runs: from 11 s (5 atoms, 128 k-points) to 12 min (60 atoms, 6 k-points, cell with vacuum) on 16 vCPUs (AMD EPYC), summing to 25 min.", "Together these used 17 vCPU-hours.", "These runs were for 4 cuts of its faces together."]}}